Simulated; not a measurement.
{"formula": "ScNbO4", "space_group": "Pnc2", "property": "point defect", "of": {"defect": "Sc vacancy"}, "method": {"name": "HSE06 supercell at one k-point, with the atoms held where r²SCAN left them after a search in PBEsol, and corrected for its size", "program": "VASP 6.6.1, with our DFT code for the band gap and the permittivities, and pydefect 0.10.1 for the correction"}, "notes": ["Charges from +3 to −3 were calculated, in a supercell of 96 atoms whose images lie 11.2 Å apart. There, at one mean-value k-point, away from Γ, VASP relaxed 59 defect structures with PBEsol, and then, with r²SCAN, the best at each charge that the defect held. A relaxation stops, often at its first step in the second functional, once it is predicted to gain under 4 meV more in the first or 8 meV in the second, and that gain is counted. One that runs out of steps may have up to 50 meV left. The size correction (after Kumagai and Oba) uses a static permittivity of 18 to 29 by axis.", "At a charge of −1 or above, the vacancy's holes can bond the anions around it in many ways. So further starting structures brought those anions together, or moved one towards the empty site. The most promising new structures, if any, were also relaxed in r²SCAN, and count where it finds them clearly lower. A still lower one isn't ruled out.", "Only the nearest neighbours are listed, so longer bonds may be left out.", "In such a compound of Nb, HSE06's gap may be too wide as well as too narrow, and the levels' depths err with it.", "The remaining notes are on the crystal's structure and ground state.", "In a wide-gap oxide of Ti, V, Nb, Ta, Mo or W, the gap in r²SCAN is typically 0 to 15% below the measured edge of absorption, by our tests."], "caution": "Some of these results are doubtful; see the notes after them.", "structure": {"cell": {"a": 5.104, "b": 4.813, "c": 5.705}, "sites": [["Sc", "2a", 0, 0, 0], ["Nb", "2b", 0.5, 0, 0.3667], ["O", "4c", 0.189, 0.2115, 0.2853], ["O", "4c", 0.337, 0.7397, 0.5658]], "relaxed_in": "r²SCAN", "starting_structure": "a calculated one from the Alexandria database"}, "values": {"host_band_gap_eV": 4.92, "stable_charges": null, "transition_levels": [{"charges": "+3/+2", "above_valence_band_eV": 0.43, "below_conduction_band_eV": 4.49}, {"charges": "+2/0", "above_valence_band_eV": 1.27, "below_conduction_band_eV": 3.65}, {"charges": "0/-3", "above_valence_band_eV": null, "below_conduction_band_eV": null}]}, "ground_state": {"method": "r²SCAN", "program": "our DFT code", "energy_above_hull_meV_per_atom": 14, "magnetic_order": "none"}, "notes_on_the_results": {"notes": ["VASP then ran HSE06 on seven of the defect's structures and on the perfect cell, with the atoms held. Those are the states that were stable in r²SCAN or might become so. The valence-band top is the perfect cell's highest level, moved by r²SCAN's step from its k-point to the true top, and the gap of 4.9 eV is HSE06's by our DFT code.", "The study in r²SCAN has these doubts. The closed shell at a charge of −1 came out unstable beside a stable open one, from whose structure it wasn't started. So a lower form or spin of it may have been missed, and its energy and levels aren't settled. The hybrid ran only on its structures, so a level beside a charge of −1 isn't settled here either.", "A hybrid can put a charge's structures and spins in another order than r²SCAN does, and tends to favour bonds between anions. So any other one that r²SCAN had relaxed was to be repeated too, if by r²SCAN's differences of energy it would come within 0.2 eV of being stable in HSE06, within 0.5 eV at a charge that HSE06 hadn't yet run, or within 0.8 eV where it has more such bonds than r²SCAN's choice. That added four runs, at a charge of +3 and +1. By those, the charge of +3 comes out stable too.", "As the Fermi level rises through the gap, the defect's charge seems to go from +3 to +2, then 0, then −3. (+3/+2) lies 0.43 eV above the valence-band top and 4.49 eV below the conduction-band bottom. (+2/0) lies 1.27 eV above the valence-band top and 3.65 eV below the conduction-band bottom. It takes more than one electron at once (negative U), and there the charge +1 lies 0.14 eV higher. (0/−3) isn't settled, and came out 1.80 eV above the valence-band top and 3.12 eV below the conduction-band bottom. It takes more than one electron at once (negative U), and there the charge −1 lies 0.11 eV higher and −2 lies 0.41 eV higher.", "Counting from the valence-band top, the study from r²SCAN's energies, in the same gap, has (+2/0) at 1.27 eV; (0/−3) at 1.70 eV. Not all of that study's levels are settled.", "At a charge of −3, its 6 nearest O (at first 2.09 to 2.15 Å away) move about 0.15 Å outwards. At a charge of 0, with one unpaired electron and 93% of the atoms' spin on two O, its 6 nearest O (at first 2.09 to 2.15 Å away) move by up to 0.2 Å outwards and 0.2 Å inwards, and two O have formed a bond of 1.33 Å. At a charge of +2, with one unpaired electron and 94% of the atoms' spin on three O, one O atom nearby moves 1.9 Å, into the empty site, and then has 2 O at 1.35 to 1.38 Å. At a charge of +3, one O atom nearby moves 1.9 Å, into the empty site, and then has 2 O at 1.39 to 1.49 Å, while one other O atom moves 1.2 Å towards the site, and 4 atoms have between them formed 3 O–O bonds of 1.39 to 1.49 Å.", "At a charge of +1, HSE06 leaves a force of 1.9 eV/Å, net of any in the perfect cell, on an atom of a localised state that misses being stable by 0.14 eV, so that state might gain up to some tenths of an eV by relaxing.", "The remaining notes are on the crystal's structure and ground state.", "The crystal lies 14 meV per atom above another structure of this formula, one from the Materials Project in space group P2/c."], "on_the_method": {"known_error": "This sort of defect wasn't checked systematically, but donors' levels deeper than 0.1 eV were 0.3 eV from measured ones on average, and anion vacancies' 0.5 eV."}}, "run_times": {"this_property": ["Our DFT code, r²SCAN single point (12 atoms, 72 k-points): 8 s on 4 vCPUs (AMD EPYC).", "Our DFT code, HSE06 single point with band energies (12 atoms, 36 k-points, bands at 2 k-points): 35 s on 16 vCPUs (AMD EPYC).", "Our DFT code, r²SCAN single point with band energies (12 atoms, 128 k-points, bands at 4 k-points): 10 s on 4 vCPUs (AMD EPYC).", "Our DFT code, r²SCAN DFPT Γ-point phonons, permittivity and Born charges with their ground state (12 atoms, 72 k-points, further k-points of its own for the field's response): 21 s on 16 vCPUs (AMD EPYC).", "pydefect, finite-size charge corrections, 84 runs: 2 to 4 s each on 4 vCPUs, summing to 3.8 min.", "Its runs, timed or not, include those on the perfect crystal, and the semilocal search for the defect's structures."]}}